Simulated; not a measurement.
{"formula": "Rb2BaPuF8", "space_group": "I-4m2", "property": "magnetic ordering temperature, exchange couplings and magnons", "method": {"name": "r²SCAN+U (U = 1 eV on Pu) fit to collinear orders' energies, with a classical Monte Carlo", "program": "The DFT code and UppASD 6.0.2", "known_error": "Our tests had too few crystals with such spins to give its error."}, "notes": ["These values belong to the calculated collinear order, which may well not be the real one, and another order would have others.", "The couplings are from the energies of collinear orders, with the relaxed crystal held. 6 runs were made, in cells of up to 24 atoms. The k-meshes have 24 to 36 points. The order's distortion, which is averaged out of the structure, is left out of these runs too. It lowers the calculated order, so the model can understate that order's stability and its ordering temperature.", "The remaining notes are on the crystal's structure and ground state.", "With spin–orbit coupling a gap in r²SCAN+U is usually too narrow, so it needn't be nearer the real one than the gap without.", "r²SCAN+U can choose the wrong magnetic order, or give one to a crystal that really has none."], "caution": "The crystal's structure or ground state is in some doubt; see the notes after the results.", "structure": {"cell": {"a": 6.187, "c": 11.705}, "sites": [["Rb", "2a", 0, 0, 0], ["Rb", "2c", 0, 0.5, 0.25], ["Ba", "2b", 0, 0, 0.5], ["Pu", "2d", 0, 0.5, 0.75], ["F", "16j", 0.2063, 0.2811, 0.6369]], "relaxed_in": "r²SCAN+U (U = 1 eV on Pu)", "starting_structure": "a calculated one from the Alexandria database"}, "values": {"curie_temperature_K": null}, "ground_state": {"method": "r²SCAN+U", "program": "dft", "energy_above_hull_meV_per_atom": 7, "magnetic_order": "ferromagnetic", "kind_of_order_is_decided_in_this_method": false}, "notes_on_the_results": {"notes": ["Because of the f moments of Pu, none of the figures below is given as a value.", "They are fitted to E = −Σ J e·e over pairs of unit vectors, so a positive J favours parallel spins. There are 3 couplings, out to 8.7 Å, which take in those of longer bonds. They have as many terms as there are energies, so nothing tests the fit. The spins are Pu 4.0 μB, by the orders' net moments. Spin–orbit coupling is left out, and the functional describes the f moments of Pu badly, so what follows may be far from the truth.", "No coupling reaches 0.01 meV, so its spins are as good as free, and there are no values.", "The remaining notes are on the crystal's structure and ground state.", "The ground state's moments on plutonium are the spins alone, without the orbital moments that spin–orbit coupling brings. The real moments on plutonium, and their order, may be quite different, or they may vanish.", "The magnetic order is undecided, since the lowest states are too close to rank with confidence.", "An order of the f orbitals shifts atoms by up to 0.03 Å, which is averaged out in the structure that is given."]}, "run_times": {"this_property": ["r²SCAN+U single point, 2 runs (24 atoms, 24 k-points, spin-polarised): 14 to 43 s each on 16 vCPUs.", "r²SCAN+U single point, 4 runs (24 atoms, spin-polarised): from 46 s to 93 s (both of those: 36 k-points) on 4 vCPUs (AMD EPYC), summing to 4.5 min.", "Together these used 33 vCPU-minutes."]}}